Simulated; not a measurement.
{"formula": "Sr2CuZn3Ge4", "space_group": "P-4m2", "property": "orbital make-up of the electronic states", "method": {"name": "r²SCAN, with Löwdin's projections of the states", "program": "our DFT code", "known_error": "In our tests on 61 crystals, our DFT code and VASP agreed within 0.05 eV on a centre and 1 point on a share nine times in ten, but another choice of orbitals often changes a share by 10 to 60% of itself, and typically moves a centre by 0.1 eV, or by 0.3 for an early metal's d and 0.7 for a metal's p."}, "notes": ["Our DFT code projects the states on free atoms' orbitals, made orthogonal by Löwdin's method, and our own script averages over energy, so counts and shares are approximate.", "A shell's centre is the mean energy of the middle 80% of its filled states, over all its element's atoms, and its marks are the means around their 10% and 90% points. Its count includes its share of the bonds, so a formally empty shell has one too.", "In our tests against measurement (in arXiv:1505.05245 and arXiv:2007.11150), r²SCAN put the d states of Zn and Cd 1.6 to 3.2 eV too high.", "Energies are from the Fermi level, and states are counted down to −12 eV, or −17 for Zn 3d, Ge 4s and Ge 4p. A shell may have gaps between its marks, so its centre is a mean and needn't be a level. Weight in a distant band can pull a mark far out, and the centre too.", "Densities of states are of both spins, and are converged to about 5%, except beside narrow peaks and in dips. Those at the Fermi level are averaged over about 0.1 eV, so beside a steep edge they take in its tail.", "The rest of the states lies in shells that aren't named, such as most elements' outer s, or in no orbital, as between the atoms. Most metals' empty p shells aren't projected on, so their neighbours' counts and shares take in part of that weight.", "The empty d shell of Sr is projected on for the shares, and not for the counts.", "The d shell of Sr is wide enough to take in part of the neighbours' states, so its weight at the Fermi level can be too high."], "values": {"filled_shells": {"Cu 3d": {"electrons_per_atom": 9.8, "centre_eV": -2.96, "lower_mark_eV": -3.6, "upper_mark_eV": -1.9}, "Zn 3d": {"electrons_per_atom": 9.9, "centre_eV": -7.63, "lower_mark_eV": -7.9, "upper_mark_eV": -7.3}, "Ge 4s": {"electrons_per_atom": 1.7, "centre_eV": -8.43, "lower_mark_eV": -10.6, "upper_mark_eV": -3.2}, "Ge 4p": {"electrons_per_atom": 3.7, "centre_eV": -2.74, "lower_mark_eV": -6.5, "upper_mark_eV": -0.6}}, "states_at_the_fermi_level_per_eV_per_atom": 0.27, "mean_states_per_eV_per_atom_in_ranges_from_the_fermi_level": {"−1.5 to 0 eV": 0.42, "−0.3 to 0 eV": 0.35, "0 to 0.3 eV": 0.18, "0 to 1.5 eV": 0.17}, "shares_at_the_fermi_level_percent": {"Ge 4p": 60, "Sr 4d": 19, "Cu 3d": 6, "Ge 4s": 4, "Zn 3d": 2, "the rest": 10}, "states_at_the_fermi_level_per_eV_per_atom_of_its_element": {"Sr 4d": 0.25, "Cu 3d": 0.16, "Zn 3d": 0.015, "Ge 4s": 0.025, "Ge 4p": 0.4}}, "structure": {"cell": {"a": 4.315, "c": 10.593}, "sites": [["Sr", "2g", 0, 0.5, 0.2436], ["Cu", "1a", 0, 0, 0], ["Zn", "1b", 0.5, 0.5, 0], ["Zn", "2g", 0, 0.5, 0.6374], ["Ge", "1c", 0.5, 0.5, 0.5], ["Ge", "1d", 0, 0, 0.5], ["Ge", "2g", 0, 0.5, 0.8725]], "relaxed_in": "r²SCAN", "starting_structure": "a calculated one from the Alexandria database"}, "ground_state": {"method": "r²SCAN", "program": "our DFT code", "energy_above_hull_meV_per_atom": 28, "magnetic_order": "none"}, "notes_on_the_results": {"notes": ["Within 1.5 eV of the Fermi level the density of states, per eV and atom and averaged over about 0.1 eV, is highest (0.57) at −1.40 eV. Within 1.5 eV of the Fermi level it is lowest (0.13) at +1.00 eV."]}, "run_times": {"this_property": ["Our DFT code, r²SCAN single point with density of states, 2 runs (10 atoms, 256 k-points, 1,575-point k-mesh for the density of states): 28 to 30 s each on 16 vCPUs (AMD EPYC).", "Of these, the runs added for the analysis of the shells (methods run: r²SCAN) used 7.5 vCPU-minutes.", "Of these, the runs added for the analysis of the Fermi level (methods run: r²SCAN) used 8.0 vCPU-minutes.", "A calculation may also rest on runs that weren't added for it."]}}